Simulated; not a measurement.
{"material": "amorphous Tm₀.₇Al₀.₃O₀.₉₁N₀.₃₉ on SiGe₃", "family": "amorphous insulators on silicon, germanium and other cubic channels", "design": {"channel": "SiGe3", "host": "Tm", "guest": "Al", "share": 0.3, "nitrogen": 0.3}, "what": "one periodic stack of amorphous Tm₀.₇Al₀.₃O₀.₉₁N₀.₃₉ and SiGe₃(001), with two interfaces", "formula": "Al17Tm39Ge64N26O61Si24", "method": "A stack is periodic, with two abrupt interfaces on SiGe₃(001), and has no native oxide, interlayer, hydrogen or fixed charge. The insulator has just enough extra anions to take the electrons of the faces' cut bonds. The channel is an unstrained, ordered cell of eight atoms, and not a random alloy. The insulator was melted and quenched between the faces by the learned potential PET-MAD, with every mass set to 25 u, under restraints that keep the channel whole, its back bonds free of anions, the anions apart and the film unpolarised. Then r²SCAN relaxed it for up to about eight steps at one k-point, with the channel's inner planes held, and lined up the two sides by the potentials at their atoms. The insulator's edges are medians over 6 cells of the glass alone, which PET-MAD quenched and r²SCAN relaxed. They are from PBE0 with 1/ε∞ of exact exchange, in one snapshot of PET-MAD's zero-point and 300 K vibrations. The channel's edges are HSE06's at r²SCAN's lattice, with the valence edge raised as spin–orbit coupling raises r²SCAN's. The code is our DFT code, but for the channel's lattice and spin–orbit shift and the glass's ε∞, which are VASP's.", "check_against_measurements": {"summary": "This method failed its check, against internal photoemission from one group on 12 channels and photoemission from seven groups on silicon. Between channels, a change in the insulator's conduction edge over the channel's valence edge was 0.68 eV off (root mean square), where 0.5 was allowed and predicting no change gives 0.70. A change of insulator was 0.69 eV off for electrons, against 0.64, and 0.87 for holes, against 0.92. Without silica, both were about twice as far off as predicting no change. Against internal photoemission, the conduction edges of insulators other than silica lay 0.5 eV too low on silicon, on average, and 0.5 eV too high on germanium. Barriers for holes were 0.7 eV too high on average, and Al₂O₃'s and HfO₂'s on silicon 0.9 to 2.3 eV too high. Nine of the alloy channels weren't compared, SiGe among them. The channel's gap, which the barrier for electrons subtracts, is unchecked, as are the density, the permittivity and the bonds.", "properties": {}}, "known_limit": "Where our DFT code holds a lanthanide's 4f shell in the core, it uses pslibrary's PAW files with an added f projector. That projector was set by agreement with VASP, so a repeat in VASP isn't wholly independent.", "caveats": ["The potential feels no long-range field, and it sets where the ions near the interface end up, and so the interface's dipole. Melting eight pairs again in r²SCAN moved their mean barriers by up to 0.7 eV, and the standard errors leave that out.", "A stack has a gap if r²SCAN gives it over 0.3 eV at its one k-point. The others are averaged in, and the mean is unsound if they are the majority.", "The learned potential treated Tm as Lu. DFT has Tm with its 4f shell in the core, so the edges leave out any 4f levels.", "By our own rule, a cell is partly crystallised if its cations' strongest Bragg peak is over half a perfect crystal's. Glassy ones have 0.15 to 0.4 of it, and some lie between.", "The hybrid's gaps of these glasses can miss those of real films by about 2 eV either way. Silica's is 9.9 eV against a measured 8.9 (Afanas'ev and Stesmans, 2000)."], "this_stack": {"electron_barrier_ev": 1.866, "hole_barrier_ev": 1.517, "r2scan_gap_at_one_k_point_ev": 0.33}, "mean_of_all_stacks": {"electron_barrier_ev": 2.014, "hole_barrier_ev": 1.37, "percent_with_a_gap": 50.0}, "partly_crystallised": false, "strongest_bragg_peak_of_the_cations": 0.273, "mean_atom_of_the_channel_faces": {"bonds_to_insulator_anions": 1.812, "bonds_to_insulator_cations": 0.0, "bonds_along_the_face": 0.0, "share_with_under_four_bonds": 0.25}, "largest_force_left_ev_angstrom": 0.176, "quench_ps": 13.8, "structure_from_learned_potential": {"lattice_angstrom": [[11.229, 0.0, 0.0], [0.0, 11.229, 0.0], [0.0, 0.0, 32.082]], "sites_fractional": [["Ge", 0.0475, 0.0412, 0.4382], ["Ge", 0.2529, 0.2498, 0.4285], ["Ge", 0.0191, 0.5054, 0.4415], ["Ge", 0.2765, 0.7935, 0.4298], ["Ge", 0.4898, 0.9947, 0.4277], ["Ge", 0.6981, 0.2165, 0.4493], ["Ge", 0.4655, 0.4418, 0.442], ["Ge", 0.7243, 0.7495, 0.4456], ["Ge", 0.3709, 0.1226, 0.3842], ["Ge", 0.3745, 0.6155, 0.3978], ["Ge", 0.8644, 0.1273, 0.4019], ["Ge", 0.8607, 0.6155, 0.4021], ["Si", 0.1226, 0.3791, 0.3911], ["Si", 0.1219, 0.887, 0.3904], ["Si", 0.6209, 0.3581, 0.3955], ["Si", 0.6251, 0.8687, 0.391], ["Si", 0.2448, 0.9965, 0.3464], ["Si", 0.2492, 0.502, 0.3507], ["Si", 0.7539, 0.9978, 0.3525], ["Si", 0.7446, 0.4913, 0.3537], ["Ge", 0.9911, 0.2485, 0.3525], ["Ge", 0.9936, 0.7458, 0.3539], ["Ge", 0.5021, 0.2512, 0.3475], ["Ge", 0.4978, 0.7424, 0.351], ["Ge", 0.1264, 0.1236, 0.3063], ["Ge", 0.3736, 0.3764, 0.3063], ["Ge", 0.1264, 0.6236, 0.3063], ["Ge", 0.3736, 0.8764, 0.3063], ["Ge", 0.6264, 0.1236, 0.3063], ["Ge", 0.8736, 0.3764, 0.3063], ["Ge", 0.6264, 0.6236, 0.3063], ["Ge", 0.8736, 0.8764, 0.3063], ["Ge", 0.0014, 0.9986, 0.2615], ["Ge", 0.2486, 0.2514, 0.2615], ["Ge", 0.0014, 0.4986, 0.2615], ["Ge", 0.2486, 0.7514, 0.2615], ["Ge", 0.5014, 0.9986, 0.2615], ["Ge", 0.7486, 0.2514, 0.2615], ["Ge", 0.5014, 0.4986, 0.2615], ["Ge", 0.7486, 0.7514, 0.2615], ["Ge", 0.3736, 0.1236, 0.2178], ["Ge", 0.3736, 0.6236, 0.2178], ["Ge", 0.8736, 0.1236, 0.2178], ["Ge", 0.8736, 0.6236, 0.2178], ["Si", 0.1264, 0.3764, 0.2178], ["Si", 0.1264, 0.8764, 0.2178], ["Si", 0.6264, 0.3764, 0.2178], ["Si", 0.6264, 0.8764, 0.2178], ["Si", 0.2486, 0.9986, 0.175], ["Si", 0.2486, 0.4986, 0.175], ["Si", 0.7486, 0.9986, 0.175], ["Si", 0.7486, 0.4986, 0.175], ["Ge", 0.0014, 0.2514, 0.175], ["Ge", 0.0014, 0.7514, 0.175], ["Ge", 0.5014, 0.2514, 0.175], ["Ge", 0.5014, 0.7514, 0.175], ["Ge", 0.1264, 0.1236, 0.1313], ["Ge", 0.3736, 0.3764, 0.1313], ["Ge", 0.1264, 0.6236, 0.1313], ["Ge", 0.3736, 0.8764, 0.1313], ["Ge", 0.6264, 0.1236, 0.1313], ["Ge", 0.8736, 0.3764, 0.1313], ["Ge", 0.6264, 0.6236, 0.1313], ["Ge", 0.8736, 0.8764, 0.1313], ["Ge", 0.9967, 0.0049, 0.0851], ["Ge", 0.2496, 0.2503, 0.0834], ["Ge", 0.9933, 0.5078, 0.0869], ["Ge", 0.253, 0.7472, 0.0865], ["Ge", 0.499, 0.0042, 0.0858], ["Ge", 0.743, 0.259, 0.0848], ["Ge", 0.505, 0.4949, 0.084], ["Ge", 0.7489, 0.7559, 0.0838], ["Ge", 0.3842, 0.1295, 0.0379], ["Ge", 0.3724, 0.6126, 0.0405], ["Ge", 0.8638, 0.1324, 0.0409], ["Ge", 0.8622, 0.62, 0.0383], ["Si", 0.119, 0.3861, 0.045], ["Si", 0.1367, 0.8859, 0.0466], ["Si", 0.6274, 0.3798, 0.0355], ["Si", 0.6279, 0.8904, 0.0413], ["Si", 0.273, 0.9798, 0.9988], ["Si", 0.2155, 0.5152, 0.9975], ["Si", 0.7368, 0.0227, 0.9917], ["Si", 0.7439, 0.4852, 0.9789], ["Ge", 0.9757, 0.2843, 0.9993], ["Ge", 0.0335, 0.7403, 0.0046], ["Ge", 0.5132, 0.2426, 0.9848], ["Ge", 0.4822, 0.7727, 0.003], ["O", 0.6847, 0.4211, 0.9376], ["O", 0.2891, 0.9283, 0.5525], ["Tm", 0.7846, 0.0185, 0.7526], ["N", 0.5631, 0.2807, 0.5596], ["O", 0.8746, 0.1786, 0.7179], ["O", 0.0301, 0.9827, 0.4895], ["Al", 0.5503, 0.784, 0.7646], ["Al", 0.1241, 0.6646, 0.516], ["Tm", 0.7133, 0.8421, 0.6778], ["O", 0.5134, 0.3608, 0.8214], ["N", 0.0673, 0.373, 0.7285], ["O", 0.2822, 0.2098, 0.5588], ["N", 0.4749, 0.5578, 0.6441], ["Tm", 0.3696, 0.798, 0.5167], ["Tm", 0.2415, 0.4725, 0.8047], ["O", 0.6285, 0.9038, 0.7405], ["Tm", 0.9003, 0.8834, 0.5204], ["Al", 0.2973, 0.0409, 0.9082], ["O", 0.239, 0.4266, 0.9589], ["Al", 0.0535, 0.5343, 0.7472], ["N", 0.8998, 0.7178, 0.8654], ["N", 0.6517, 0.6638, 0.7788], ["Al", 0.9972, 0.2346, 0.7496], ["O", 0.2726, 0.8965, 0.8853], ["N", 0.3496, 0.6211, 0.8305], ["Tm", 0.3627, 0.6061, 0.7065], ["N", 0.3945, 0.7598, 0.7502], ["O", 0.7209, 0.4254, 0.6402], ["Tm", 0.4151, 0.3783, 0.6298], ["O", 0.5928, 0.0563, 0.5955], ["Tm", 0.9203, 0.1518, 0.57], ["O", 0.6494, 0.6941, 0.4904], ["N", 0.1724, 0.6351, 0.7275], ["O", 0.6355, 0.1149, 0.9695], ["Tm", 0.0081, 0.0316, 0.9381], ["O", 0.2769, 0.4204, 0.871], ["Al", 0.0115, 0.5826, 0.8634], ["N", 0.0565, 0.5269, 0.4946], ["Al", 0.6303, 0.7219, 0.5453], ["N", 0.3583, 0.8606, 0.984], ["Tm", 0.1461, 0.3337, 0.9118], ["N", 0.9657, 0.4954, 0.6084], ["Tm", 0.1729, 0.0851, 0.5239], ["O", 0.6743, 0.577, 0.5726], ["Tm", 0.5672, 0.6544, 0.9237], ["O", 0.1469, 0.642, 0.8859], ["Tm", 0.3882, 0.3444, 0.5305], ["N", 0.1707, 0.136, 0.4554], ["O", 0.2388, 0.6753, 0.554], ["Tm", 0.4079, 0.2242, 0.8517], ["Tm", 0.1521, 0.8269, 0.5928], ["O", 0.016, 0.7471, 0.5457], ["N", 0.9997, 0.2551, 0.624], ["N", 0.3479, 0.3415, 0.4613], ["O", 0.06, 0.0157, 0.5778], ["O", 0.0199, 0.8213, 0.9514], ["Tm", 0.2648, 0.2905, 0.7297], ["O", 0.0192, 0.0239, 0.8686], ["Tm", 0.1971, 0.1612, 0.6208], ["Al", 0.2298, 0.7722, 0.753], ["Al", 0.623, 0.2067, 0.6069], ["O", 0.2299, 0.1718, 0.8822], ["Al", 0.7065, 0.9429, 0.5834], ["O", 0.6089, 0.6101, 0.8636], ["N", 0.0398, 0.5169, 0.8058], ["N", 0.9984, 0.2271, 0.9468], ["Al", 0.9496, 0.3835, 0.8257], ["O", 0.7794, 0.0341, 0.5428], ["Tm", 0.8363, 0.7762, 0.9321], ["Tm", 0.6729, 0.4208, 0.5334], ["Tm", 0.4339, 0.9043, 0.6047], ["O", 0.3577, 0.4564, 0.7476], ["Tm", 0.8844, 0.6718, 0.603], ["Al", 0.6385, 0.5611, 0.6304], ["Tm", 0.0766, 0.4019, 0.6585], ["O", 0.7955, 0.9506, 0.6285], ["O", 0.2609, 0.2793, 0.8007], ["N", 0.2542, 0.3223, 0.6598], ["Al", 0.2937, 0.5756, 0.8822], ["O", 0.0428, 0.2289, 0.5306], ["O", 0.5275, 0.461, 0.493], ["Tm", 0.1671, 0.1258, 0.8179], ["O", 0.5849, 0.127, 0.8321], ["Al", 0.8529, 0.3645, 0.6145], ["Tm", 0.0147, 0.7708, 0.7003], ["Tm", 0.3466, 0.818, 0.8312], ["Tm", 0.224, 0.7778, 0.9374], ["Tm", 0.8423, 0.3241, 0.9147], ["O", 0.5682, 0.8961, 0.5448], ["N", 0.9804, 0.4217, 0.8817], ["O", 0.166, 0.8806, 0.7205], ["O", 0.764, 0.7977, 0.5645], ["Tm", 0.9231, 0.0628, 0.6636], ["O", 0.3432, 0.0526, 0.816], ["Tm", 0.5162, 0.5459, 0.8109], ["N", 0.1475, 0.6422, 0.9842], ["O", 0.35, 0.0487, 0.6343], ["O", 0.1203, 0.1301, 0.7491], ["N", 0.5801, 0.0985, 0.4592], ["Tm", 0.7862, 0.5403, 0.7626], ["O", 0.5435, 0.2407, 0.6537], ["O", 0.1693, 0.8264, 0.802], ["Al", 0.3715, 0.626, 0.5952], ["O", 0.477, 0.7034, 0.5624], ["O", 0.7362, 0.6762, 0.6479], ["Tm", 0.6621, 0.2813, 0.7954], ["N", 0.2, 0.0203, 0.9549], ["O", 0.2114, 0.7413, 0.4783], ["O", 0.5368, 0.8616, 0.8159], ["N", 0.9631, 0.2196, 0.8079], ["O", 0.3134, 0.7569, 0.6237], ["O", 0.7368, 0.6274, 0.9606], ["O", 0.8386, 0.3441, 0.557], ["O", 0.4492, 0.0872, 0.9025], ["O", 0.7938, 0.1576, 0.88], ["Tm", 0.5955, 0.0887, 0.526], ["O", 0.3387, 0.0932, 0.723], ["Tm", 0.7033, 0.2777, 0.6944], ["Al", 0.192, 0.0304, 0.7133], ["O", 0.8536, 0.967, 0.8143], ["O", 0.0174, 0.766, 0.6356], ["Tm", 0.0218, 0.4056, 0.549], ["O", 0.5461, 0.9038, 0.6575], ["N", 0.6215, 0.149, 0.7394], ["O", 0.9267, 0.61, 0.7256], ["O", 0.3475, 0.4719, 0.5765], ["O", 0.8392, 0.8406, 0.463], ["O", 0.797, 0.4139, 0.8135], ["Tm", 0.5037, 0.0335, 0.7823], ["Al", 0.8964, 0.1029, 0.8428], ["N", 0.8779, 0.915, 0.7083], ["N", 0.8125, 0.9659, 0.9509], ["N", 0.392, 0.8872, 0.4551], ["O", 0.111, 0.0532, 0.6675], ["Tm", 0.4835, 0.071, 0.681], ["O", 0.6822, 0.4031, 0.7402], ["O", 0.8743, 0.4105, 0.9786], ["Tm", 0.7042, 0.7546, 0.8399], ["Tm", 0.6362, 0.0391, 0.9013], ["Tm", 0.0077, 0.8545, 0.8366], ["O", 0.3758, 0.6536, 0.9204], ["O", 0.6562, 0.8265, 0.9016], ["O", 0.7742, 0.209, 0.6248]]}, "structure_after_r2scan": {"lattice_angstrom": [[11.229, 0.0, 0.0], [0.0, 11.229, 0.0], [0.0, 0.0, 32.082]], "sites_fractional": [["Ge", 0.0477, 0.0368, 0.4388], ["Ge", 0.2526, 0.2478, 0.4298], ["Ge", 0.0199, 0.499, 0.4423], ["Ge", 0.275, 0.7966, 0.4324], ["Ge", 0.4876, 0.9997, 0.435], ["Ge", 0.6988, 0.2097, 0.4569], ["Ge", 0.4751, 0.4308, 0.4456], ["Ge", 0.7135, 0.7554, 0.4493], ["Ge", 0.3753, 0.1202, 0.3864], ["Ge", 0.3793, 0.617, 0.4001], ["Ge", 0.8617, 0.1263, 0.4022], ["Ge", 0.8549, 0.6167, 0.4038], ["Si", 0.1243, 0.3761, 0.3905], ["Si", 0.1221, 0.8842, 0.3901], ["Si", 0.6269, 0.3504, 0.3967], ["Si", 0.6205, 0.8753, 0.3939], ["Si", 0.2468, 0.9973, 0.3474], ["Si", 0.2517, 0.5035, 0.3517], ["Si", 0.7523, 0.9975, 0.3532], ["Si", 0.744, 0.4898, 0.3543], ["Ge", 0.9908, 0.246, 0.3526], ["Ge", 0.9922, 0.7442, 0.3542], ["Ge", 0.5021, 0.2508, 0.3484], ["Ge", 0.4995, 0.7449, 0.3522], ["Ge", 0.1264, 0.1236, 0.3063], ["Ge", 0.3736, 0.3764, 0.3063], ["Ge", 0.1264, 0.6236, 0.3063], ["Ge", 0.3736, 0.8764, 0.3063], ["Ge", 0.6264, 0.1236, 0.3063], ["Ge", 0.8736, 0.3764, 0.3063], ["Ge", 0.6264, 0.6236, 0.3063], ["Ge", 0.8736, 0.8764, 0.3063], ["Ge", 0.0014, 0.9986, 0.2615], ["Ge", 0.2486, 0.2514, 0.2615], ["Ge", 0.0014, 0.4986, 0.2615], ["Ge", 0.2486, 0.7514, 0.2615], ["Ge", 0.5014, 0.9986, 0.2615], ["Ge", 0.7486, 0.2514, 0.2615], ["Ge", 0.5014, 0.4986, 0.2615], ["Ge", 0.7486, 0.7514, 0.2615], ["Ge", 0.3736, 0.1236, 0.2178], ["Ge", 0.3736, 0.6236, 0.2178], ["Ge", 0.8736, 0.1236, 0.2178], ["Ge", 0.8736, 0.6236, 0.2178], ["Si", 0.1264, 0.3764, 0.2178], ["Si", 0.1264, 0.8764, 0.2178], ["Si", 0.6264, 0.3764, 0.2178], ["Si", 0.6264, 0.8764, 0.2178], ["Si", 0.2486, 0.9986, 0.175], ["Si", 0.2486, 0.4986, 0.175], ["Si", 0.7486, 0.9986, 0.175], ["Si", 0.7486, 0.4986, 0.175], ["Ge", 0.0014, 0.2514, 0.175], ["Ge", 0.0014, 0.7514, 0.175], ["Ge", 0.5014, 0.2514, 0.175], ["Ge", 0.5014, 0.7514, 0.175], ["Ge", 0.1264, 0.1236, 0.1313], ["Ge", 0.3736, 0.3764, 0.1313], ["Ge", 0.1264, 0.6236, 0.1313], ["Ge", 0.3736, 0.8764, 0.1313], ["Ge", 0.6264, 0.1236, 0.1313], ["Ge", 0.8736, 0.3764, 0.1313], ["Ge", 0.6264, 0.6236, 0.1313], ["Ge", 0.8736, 0.8764, 0.1313], ["Ge", 0.9967, 0.0045, 0.0854], ["Ge", 0.2482, 0.25, 0.0833], ["Ge", 0.9946, 0.5031, 0.0866], ["Ge", 0.2517, 0.7476, 0.0867], ["Ge", 0.4993, 0.0041, 0.0855], ["Ge", 0.7453, 0.2586, 0.0838], ["Ge", 0.5074, 0.4946, 0.0846], ["Ge", 0.7463, 0.7564, 0.0845], ["Ge", 0.378, 0.1237, 0.0378], ["Ge", 0.37, 0.6051, 0.0414], ["Ge", 0.8671, 0.1315, 0.0392], ["Ge", 0.8716, 0.6289, 0.0407], ["Si", 0.1157, 0.3814, 0.0429], ["Si", 0.1341, 0.8842, 0.0464], ["Si", 0.6375, 0.3927, 0.0349], ["Si", 0.6329, 0.8914, 0.0398], ["Si", 0.2699, 0.9779, 0.9986], ["Si", 0.2169, 0.5103, 0.9979], ["Si", 0.7434, 0.0237, 0.99], ["Si", 0.7378, 0.4886, 0.9749], ["Ge", 0.9707, 0.2847, 0.9949], ["Ge", 0.0396, 0.738, 0.0023], ["Ge", 0.523, 0.2345, 0.988], ["Ge", 0.4657, 0.7812, 0.013], ["O", 0.6745, 0.4431, 0.9309], ["O", 0.3049, 0.8902, 0.5573], ["Tm", 0.8043, 0.01, 0.7537], ["N", 0.5752, 0.2675, 0.5684], ["O", 0.9061, 0.1627, 0.7215], ["O", 0.0338, 0.966, 0.488], ["Al", 0.5726, 0.7908, 0.7563], ["Al", 0.1328, 0.6437, 0.5165], ["Tm", 0.7571, 0.8067, 0.6817], ["O", 0.5293, 0.3798, 0.823], ["N", 0.1049, 0.3554, 0.7293], ["O", 0.3149, 0.1629, 0.557], ["N", 0.4932, 0.5335, 0.639], ["Tm", 0.383, 0.7696, 0.5157], ["Tm", 0.2593, 0.4622, 0.7947], ["O", 0.633, 0.9144, 0.7268], ["Tm", 0.9113, 0.8713, 0.5279], ["Al", 0.3064, 0.0473, 0.9113], ["O", 0.2554, 0.4233, 0.9605], ["Al", 0.0689, 0.5143, 0.7445], ["N", 0.9109, 0.7108, 0.8614], ["N", 0.6904, 0.6844, 0.7703], ["Al", 0.0327, 0.2187, 0.7502], ["O", 0.2896, 0.9004, 0.89], ["N", 0.3536, 0.6191, 0.8198], ["Tm", 0.3748, 0.594, 0.6964], ["N", 0.4317, 0.7226, 0.7433], ["O", 0.723, 0.395, 0.6229], ["Tm", 0.4492, 0.3487, 0.6281], ["O", 0.6315, 0.064, 0.6092], ["Tm", 0.9457, 0.1256, 0.5716], ["O", 0.6161, 0.7159, 0.492], ["N", 0.1958, 0.6104, 0.7324], ["O", 0.6418, 0.12, 0.9706], ["Tm", 0.0132, 0.0326, 0.9366], ["O", 0.2936, 0.4181, 0.8692], ["Al", 0.0267, 0.5785, 0.86], ["N", 0.0651, 0.5059, 0.4948], ["Al", 0.6389, 0.7196, 0.5486], ["N", 0.3543, 0.8564, 0.9845], ["Tm", 0.1604, 0.3316, 0.9129], ["N", 0.9875, 0.4679, 0.6099], ["Tm", 0.1929, 0.0472, 0.5223], ["O", 0.6904, 0.5714, 0.569], ["Tm", 0.5826, 0.6291, 0.9114], ["O", 0.1618, 0.6434, 0.882], ["Tm", 0.4061, 0.3123, 0.5309], ["N", 0.1732, 0.1282, 0.4551], ["O", 0.252, 0.6455, 0.553], ["Tm", 0.4173, 0.257, 0.8557], ["Tm", 0.1599, 0.7963, 0.5935], ["O", 0.0267, 0.7207, 0.5486], ["N", 0.0425, 0.2253, 0.6221], ["N", 0.3529, 0.3347, 0.4625], ["O", 0.0694, 0.9719, 0.573], ["O", 0.0239, 0.8186, 0.9508], ["Tm", 0.3079, 0.267, 0.7275], ["O", 0.0297, 0.0136, 0.8686], ["Tm", 0.2341, 0.129, 0.6213], ["Al", 0.2675, 0.7385, 0.759], ["Al", 0.6658, 0.2185, 0.6163], ["O", 0.2438, 0.1714, 0.8814], ["Al", 0.7131, 0.9229, 0.5987], ["O", 0.617, 0.6173, 0.8503], ["N", 0.0439, 0.5053, 0.8032], ["N", 0.9959, 0.23, 0.9428], ["Al", 0.9768, 0.3697, 0.8277], ["O", 0.79, 0.017, 0.5507], ["Tm", 0.8383, 0.778, 0.9287], ["Tm", 0.6926, 0.3977, 0.5397], ["Tm", 0.4426, 0.85, 0.6084], ["O", 0.3913, 0.443, 0.743], ["Tm", 0.9035, 0.6451, 0.6042], ["Al", 0.6533, 0.5426, 0.6249], ["Tm", 0.1123, 0.3741, 0.6575], ["O", 0.8321, 0.9342, 0.6351], ["O", 0.3021, 0.262, 0.8003], ["N", 0.2882, 0.2885, 0.6591], ["Al", 0.3064, 0.5758, 0.8723], ["O", 0.0741, 0.1982, 0.5326], ["O", 0.5464, 0.4353, 0.4959], ["Tm", 0.1928, 0.1136, 0.8177], ["O", 0.5728, 0.1373, 0.8384], ["Al", 0.8801, 0.3411, 0.6151], ["Tm", 0.0528, 0.7568, 0.7043], ["Tm", 0.3653, 0.8298, 0.835], ["Tm", 0.2317, 0.7621, 0.9337], ["Tm", 0.8481, 0.3391, 0.9057], ["O", 0.5764, 0.8861, 0.5568], ["N", 0.01, 0.4229, 0.8826], ["O", 0.2147, 0.855, 0.7244], ["O", 0.7751, 0.7847, 0.5702], ["Tm", 0.9573, 0.0462, 0.6677], ["O", 0.3478, 0.0111, 0.8135], ["Tm", 0.5249, 0.5536, 0.7924], ["N", 0.1478, 0.6348, 0.9824], ["O", 0.3847, 0.0064, 0.6389], ["O", 0.1583, 0.1141, 0.748], ["N", 0.5783, 0.0971, 0.4694], ["Tm", 0.8247, 0.5451, 0.7745], ["O", 0.578, 0.2313, 0.6638], ["O", 0.1915, 0.811, 0.8043], ["Al", 0.3787, 0.5898, 0.5931], ["O", 0.484, 0.6838, 0.5651], ["O", 0.7579, 0.6389, 0.6489], ["Tm", 0.6817, 0.2812, 0.807], ["N", 0.2032, 0.0339, 0.9563], ["O", 0.2137, 0.7303, 0.4796], ["O", 0.5553, 0.8706, 0.8072], ["N", 0.9951, 0.2093, 0.8086], ["O", 0.3167, 0.7055, 0.629], ["O", 0.74, 0.6334, 0.9617], ["O", 0.8661, 0.3125, 0.5581], ["O", 0.4567, 0.0972, 0.9101], ["O", 0.8007, 0.1616, 0.8743], ["Tm", 0.6078, 0.0711, 0.5395], ["O", 0.3844, 0.0741, 0.7232], ["Tm", 0.7329, 0.2708, 0.7065], ["Al", 0.2352, 0.0051, 0.7145], ["O", 0.8584, 0.9622, 0.8165], ["O", 0.0317, 0.7407, 0.6393], ["Tm", 0.053, 0.3747, 0.5511], ["O", 0.6074, 0.8634, 0.6423], ["N", 0.6611, 0.1525, 0.7515], ["O", 0.9451, 0.5965, 0.726], ["O", 0.3492, 0.4368, 0.5762], ["O", 0.8326, 0.8253, 0.4723], ["O", 0.8197, 0.3961, 0.8318], ["Tm", 0.5098, 0.0458, 0.7807], ["Al", 0.9133, 0.0978, 0.8422], ["N", 0.912, 0.895, 0.7149], ["N", 0.815, 0.9685, 0.9486], ["N", 0.3779, 0.8985, 0.4605], ["O", 0.1481, 0.0193, 0.6685], ["Tm", 0.5371, 0.0379, 0.6747], ["O", 0.7202, 0.4047, 0.7521], ["O", 0.8641, 0.4118, 0.9741], ["Tm", 0.7167, 0.7696, 0.8332], ["Tm", 0.6378, 0.0462, 0.8983], ["Tm", 0.0219, 0.8468, 0.8322], ["O", 0.391, 0.6536, 0.911], ["O", 0.6635, 0.8202, 0.8979], ["O", 0.8153, 0.2008, 0.6368]]}, "definitions": "The barrier for holes is the channel's valence edge less the insulator's, and that for electrons is the insulator's conduction edge less the channel's. By our own rule, the glass's valence edge passes over one filled level for every 20 anions, which in oxides usually puts it 0.2 to 0.7 eV under the highest, and with nitrogen can put it further. Its conduction edge passes over up to as many empty levels that are spread over fewer than ten atoms.", "run_times": ["r²SCAN and HSE06 on the channel's crystal in our DFT code (8 atoms): 227 s on 16 vCPUs (AMD EPYC).", "melt, quench and vibrations of the glass with PET-MAD, 6 runs (106 atoms): 1,789 to 2,173 s each on 4 vCPUs (AMD EPYC).", "r²SCAN relaxation of the glass in our DFT code, 6 runs (106 atoms): 152 to 330 s each on 16 vCPUs (AMD EPYC, Intel Xeon).", "levels of the glass in our DFT code, once with HSE06 and twice with dielectric-dependent PBE0, 6 runs (106 atoms): 190 to 588 s each on 16 vCPUs (AMD EPYC, Intel Xeon).", "melt and quench of the insulator on the channel with PET-MAD, 10 runs (231 atoms): 570 to 1,096 s each on 16 vCPUs (AMD EPYC, Intel Xeon).", "r²SCAN relaxation of the stack in our DFT code, 10 runs (231 atoms): 243 to 454 s each on 16 vCPUs (AMD EPYC)."]}